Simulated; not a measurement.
{"series": "A free film of polar orthorhombic (Pmn2₁) HfO2 with (100) faces, 8 layers of cations thick, at its crystal's own lattice, with both faces ended alike", "what_changes": "the ending", "about": "These values are gathered from the members' own records, and the series may have further members that aren't given here. A pair of members is compared in the methods that have both. The methods disagree on it if two put it in opposite orders, each by more than any stated margin, and it's otherwise too close to tell if one is within that margin. Signs are counted likewise. A percentage is null where the mean size is within the margin. Agreement between methods doesn't show that they're right.", "quantities": [{"quantity": "the film's gap, in eV", "methods_and_checks": [{"for": ["bare"], "about": "Single points, in VASP unless another code is named, on r²SCAN+rVV10 structures that the learned potential PET-MAD searched, at 0 K with static nuclei. One-shot HSE06 is HSE06's energy and levels on r²SCAN+rVV10's orbitals, without self-consistency. The crystals' ionisation energies in HSE06, one-shot or self-consistent, against 9 from photoemission on oxides and GaN: 7% off on average (our mark is 10%), and 3 are too large in size; the changes between them are 71% off (mark 50%), and 24 of 27 go the right way. This missed our marks. A search with twice the effort, from another seed, found a lower form, by over 0.02 J/m², in 0 of 40 bare films that keep their phase. The largest gain was 0.00 J/m², or 0% of their mean surface energy. The records give the forms so found, but a film with no such start may have missed as much. One-shot gaps are wider than self-consistent ones by 10% in TiO2, 32% in CeO2, and within 5% of them in our other compounds that had both."}, {"for": ["2 × (H2O taken up) on each face", "3 × (H2O taken up) on each face"], "about": "Single points, in VASP unless another code is named, on r²SCAN+rVV10 structures that the learned potential PET-MAD searched, at 0 K with static nuclei. One-shot HSE06 is HSE06's energy and levels on r²SCAN+rVV10's orbitals, without self-consistency. The crystals' ionisation energies in HSE06, one-shot or self-consistent, against 9 from photoemission on oxides and GaN: 7% off on average (our mark is 10%), and 3 are too large in size; the changes between them are 71% off (mark 50%), and 24 of 27 go the right way. This missed our marks. A search with twice the effort, from another seed, found a lower form, by over 0.02 J/m², in 3 of 34 films with an ending or moved ions that keep their phase. The largest gain was 0.09 J/m², or 8% of their mean surface energy. The records give the forms so found, but a film with no such start may have missed as much. With hydrogen on the faces, the levels depend on which of several nearly tied arrangements is lowest. In 33 of our first 94 watered films with several forms, those within 0.1 eV of each other differed by over 0.5 eV in the vacuum's step, and by up to 1.9 eV, or 30% of an ionisation energy. One-shot gaps are wider than self-consistent ones by 10% in TiO2, 32% in CeO2, and within 5% of them in our other compounds that had both."}], "members": [{"member": "bare", "note": "A film that we count as having left this phase is 0.07 J/m² lower in r²SCAN+rVV10.", "r²SCAN+rVV10": 3.69, "one-shot HSE06": 4.75, "HSE06": 4.61}, {"member": "2 × (H2O taken up) on each face", "note": "The bare film that its change counts from is only metastable, 0.07 J/m² over one that has left the phase, in r²SCAN+rVV10.", "r²SCAN+rVV10": 4.47, "one-shot HSE06": 5.71}, {"member": "3 × (H2O taken up) on each face", "note": "The bare film that its change counts from is only metastable, 0.07 J/m² over one that has left the phase, in r²SCAN+rVV10.", "r²SCAN+rVV10": 4.51, "one-shot HSE06": 5.73}], "agreement": {"margin": 0.05, "all methods": {"on_each_member's_sign": {"agree": 3, "disagree": 0}, "on_each_pair's_order": {"agree": 2, "disagree": 0, "too_close_to_tell": 1}}, "one-shot HSE06 against r²SCAN+rVV10": {"on_each_member's_sign": {"agree": 3, "disagree": 0}, "on_each_pair's_order": {"agree": 2, "disagree": 0, "too_close_to_tell": 1}, "mean_difference": 1.17, "mean_absolute_difference_as_percent_of_the_mean_size": 27.8, "mean_absolute_difference_in_changes_between_members_as_percent_of_their_mean_size": 22.0}}}, {"quantity": "the crystal's ionisation energy through the film's faces, as their mean, in eV", "methods_and_checks": [{"for": ["bare"], "about": "Single points, in VASP unless another code is named, on r²SCAN+rVV10 structures that the learned potential PET-MAD searched, at 0 K with static nuclei. One-shot HSE06 is HSE06's energy and levels on r²SCAN+rVV10's orbitals, without self-consistency. The crystals' ionisation energies in HSE06, one-shot or self-consistent, against 9 from photoemission on oxides and GaN: 7% off on average (our mark is 10%), and 3 are too large in size; the changes between them are 71% off (mark 50%), and 24 of 27 go the right way. This missed our marks. A search with twice the effort, from another seed, found a lower form, by over 0.02 J/m², in 0 of 40 bare films that keep their phase. The largest gain was 0.00 J/m², or 0% of their mean surface energy. The records give the forms so found, but a film with no such start may have missed as much. One-shot gaps are wider than self-consistent ones by 10% in TiO2, 32% in CeO2, and within 5% of them in our other compounds that had both."}, {"for": ["2 × (H2O taken up) on each face", "3 × (H2O taken up) on each face"], "about": "Single points, in VASP unless another code is named, on r²SCAN+rVV10 structures that the learned potential PET-MAD searched, at 0 K with static nuclei. One-shot HSE06 is HSE06's energy and levels on r²SCAN+rVV10's orbitals, without self-consistency. The crystals' ionisation energies in HSE06, one-shot or self-consistent, against 9 from photoemission on oxides and GaN: 7% off on average (our mark is 10%), and 3 are too large in size; the changes between them are 71% off (mark 50%), and 24 of 27 go the right way. This missed our marks. A search with twice the effort, from another seed, found a lower form, by over 0.02 J/m², in 3 of 34 films with an ending or moved ions that keep their phase. The largest gain was 0.09 J/m², or 8% of their mean surface energy. The records give the forms so found, but a film with no such start may have missed as much. With hydrogen on the faces, the levels depend on which of several nearly tied arrangements is lowest. In 33 of our first 94 watered films with several forms, those within 0.1 eV of each other differed by over 0.5 eV in the vacuum's step, and by up to 1.9 eV, or 30% of an ionisation energy. One-shot gaps are wider than self-consistent ones by 10% in TiO2, 32% in CeO2, and within 5% of them in our other compounds that had both."}], "members": [{"member": "bare", "note": "A film that we count as having left this phase is 0.07 J/m² lower in r²SCAN+rVV10.", "r²SCAN+rVV10": 5.75, "one-shot HSE06": 6.5, "HSE06": 6.41}, {"member": "2 × (H2O taken up) on each face", "note": "The bare film that its change counts from is only metastable, 0.07 J/m² over one that has left the phase, in r²SCAN+rVV10.", "r²SCAN+rVV10": 6.92, "one-shot HSE06": 7.67}, {"member": "3 × (H2O taken up) on each face", "note": "The bare film that its change counts from is only metastable, 0.07 J/m² over one that has left the phase, in r²SCAN+rVV10.", "r²SCAN+rVV10": 5.98, "one-shot HSE06": 6.73}], "agreement": {"margin": 0.05, "all methods": {"on_each_member's_sign": {"agree": 3, "disagree": 0}, "on_each_pair's_order": {"agree": 3, "disagree": 0}}, "one-shot HSE06 against r²SCAN+rVV10": {"on_each_member's_sign": {"agree": 3, "disagree": 0}, "on_each_pair's_order": {"agree": 3, "disagree": 0}, "mean_difference": 0.75, "mean_absolute_difference_as_percent_of_the_mean_size": 12.1, "mean_absolute_difference_in_changes_between_members_as_percent_of_their_mean_size": 0.0}}}, {"quantity": "the mean surface stress, in N/m", "methods_and_checks": [{"for": ["bare"], "about": "Single points, in VASP unless another code is named, on r²SCAN+rVV10 structures that the learned potential PET-MAD searched, at 0 K with static nuclei. One-shot HSE06 is HSE06's energy and levels on r²SCAN+rVV10's orbitals, without self-consistency. It hasn't been checked against measurements. A search with twice the effort, from another seed, found a lower form, by over 0.02 J/m², in 0 of 40 bare films that keep their phase. The largest gain was 0.00 J/m², or 0% of their mean surface energy. The records give the forms so found, but a film with no such start may have missed as much."}, {"for": ["2 × (H2O taken up) on each face", "3 × (H2O taken up) on each face"], "about": "Single points, in VASP unless another code is named, on r²SCAN+rVV10 structures that the learned potential PET-MAD searched, at 0 K with static nuclei. One-shot HSE06 is HSE06's energy and levels on r²SCAN+rVV10's orbitals, without self-consistency. It hasn't been checked against measurements. A search with twice the effort, from another seed, found a lower form, by over 0.02 J/m², in 3 of 34 films with an ending or moved ions that keep their phase. The largest gain was 0.09 J/m², or 8% of their mean surface energy. The records give the forms so found, but a film with no such start may have missed as much."}], "members": [{"member": "bare", "note": "A film that we count as having left this phase is 0.07 J/m² lower in r²SCAN+rVV10.", "r²SCAN+rVV10": 1.62}, {"member": "2 × (H2O taken up) on each face", "note": "The bare film that its change counts from is only metastable, 0.07 J/m² over one that has left the phase, in r²SCAN+rVV10.", "r²SCAN+rVV10": 0.4}, {"member": "3 × (H2O taken up) on each face", "note": "The bare film that its change counts from is only metastable, 0.07 J/m² over one that has left the phase, in r²SCAN+rVV10.", "r²SCAN+rVV10": 1.02}]}, {"quantity": "the polar shift in the film's middle, as a percentage of the crystal's", "methods_and_checks": [{"for": ["bare"], "about": "Single points, in VASP unless another code is named, on r²SCAN+rVV10 structures that the learned potential PET-MAD searched, at 0 K with static nuclei. One-shot HSE06 is HSE06's energy and levels on r²SCAN+rVV10's orbitals, without self-consistency. It hasn't been checked against measurements. A search with twice the effort, from another seed, found a lower form, by over 0.02 J/m², in 0 of 40 bare films that keep their phase. The largest gain was 0.00 J/m², or 0% of their mean surface energy. The records give the forms so found, but a film with no such start may have missed as much."}, {"for": ["2 × (H2O taken up) on each face", "3 × (H2O taken up) on each face"], "about": "Single points, in VASP unless another code is named, on r²SCAN+rVV10 structures that the learned potential PET-MAD searched, at 0 K with static nuclei. One-shot HSE06 is HSE06's energy and levels on r²SCAN+rVV10's orbitals, without self-consistency. It hasn't been checked against measurements. A search with twice the effort, from another seed, found a lower form, by over 0.02 J/m², in 3 of 34 films with an ending or moved ions that keep their phase. The largest gain was 0.09 J/m², or 8% of their mean surface energy. The records give the forms so found, but a film with no such start may have missed as much. With hydrogen on the faces, the levels depend on which of several nearly tied arrangements is lowest. In 33 of our first 94 watered films with several forms, those within 0.1 eV of each other differed by over 0.5 eV in the vacuum's step, and by up to 1.9 eV, or 30% of an ionisation energy."}], "members": [{"member": "bare", "note": "A film that we count as having left this phase is 0.07 J/m² lower in r²SCAN+rVV10.", "r²SCAN+rVV10": 103.0}, {"member": "2 × (H2O taken up) on each face", "note": "The bare film that its change counts from is only metastable, 0.07 J/m² over one that has left the phase, in r²SCAN+rVV10.", "r²SCAN+rVV10": 99.0}, {"member": "3 × (H2O taken up) on each face", "note": "The bare film that its change counts from is only metastable, 0.07 J/m² over one that has left the phase, in r²SCAN+rVV10.", "r²SCAN+rVV10": 99.0}]}, {"quantity": "the mean surface energy of its two faces, against free H2O at 0 K, in J/m²", "methods_and_checks": ["Single points, in VASP unless another code is named, on r²SCAN+rVV10 structures that the learned potential PET-MAD searched, at 0 K with static nuclei. One-shot HSE06 is HSE06's energy and levels on r²SCAN+rVV10's orbitals, without self-consistency. r²SCAN+rVV10's adsorption energies of water, with no vibrations, against 10 heats measured on oxides' powders: 39% off on average (our mark is 25%), and 10 are too large in size; the changes between them are 59% off (mark 50%), and 26 of 33 go the right way. This missed our marks. r²SCAN+rVV10's adsorption energies of water and ammonia, with no vibrations, against 6 from thermal desorption off single faces of TiO2 and MgO: 24% off on average (our mark is 25%), and 5 are too large in size; the changes between them are 40% off (mark 50%), and 6 of 6 go the right way. This met our marks. r²SCAN+rVV10's surface energies with water, against 7 measured on powders: 62% off on average (our mark is 25%), and 0 are too large in size; the changes between them are 92% off (mark 50%), and 13 of 17 go the right way. This missed our marks. A search with twice the effort, from another seed, found a lower form, by over 0.02 J/m², in 3 of 34 films with an ending or moved ions that keep their phase. The largest gain was 0.09 J/m², or 8% of their mean surface energy. The records give the forms so found, but a film with no such start may have missed as much."], "members": [{"member": "2 × (H2O taken up) on each face", "note": "The bare film that its change counts from is only metastable, 0.07 J/m² over one that has left the phase, in r²SCAN+rVV10.", "r²SCAN+rVV10": 0.43, "r²SCAN": 0.283, "PBEsol": 0.278, "LDA": 0.239, "one-shot HSE06": 0.267}, {"member": "3 × (H2O taken up) on each face", "note": "The bare film that its change counts from is only metastable, 0.07 J/m² over one that has left the phase, in r²SCAN+rVV10.", "r²SCAN+rVV10": -0.048, "r²SCAN": -0.122, "PBEsol": -0.144, "LDA": -0.37, "one-shot HSE06": -0.036}], "agreement": {"margin": 0.02, "all methods": {"on_each_member's_sign": {"agree": 2, "disagree": 0}, "on_each_pair's_order": {"agree": 1, "disagree": 0}}, "r²SCAN against r²SCAN+rVV10": {"on_each_member's_sign": {"agree": 2, "disagree": 0}, "on_each_pair's_order": {"agree": 1, "disagree": 0}, "mean_difference": -0.111, "mean_absolute_difference_as_percent_of_the_mean_size": 46.2, "mean_absolute_difference_in_changes_between_members_as_percent_of_their_mean_size": 15.3}, "PBEsol against r²SCAN+rVV10": {"on_each_member's_sign": {"agree": 2, "disagree": 0}, "on_each_pair's_order": {"agree": 1, "disagree": 0}, "mean_difference": -0.124, "mean_absolute_difference_as_percent_of_the_mean_size": 51.9, "mean_absolute_difference_in_changes_between_members_as_percent_of_their_mean_size": 11.7}, "LDA against r²SCAN+rVV10": {"on_each_member's_sign": {"agree": 2, "disagree": 0}, "on_each_pair's_order": {"agree": 1, "disagree": 0}, "mean_difference": -0.257, "mean_absolute_difference_as_percent_of_the_mean_size": 107.3, "mean_absolute_difference_in_changes_between_members_as_percent_of_their_mean_size": 27.4}, "one-shot HSE06 against r²SCAN+rVV10": {"on_each_member's_sign": {"agree": 2, "disagree": 0}, "on_each_pair's_order": {"agree": 1, "disagree": 0}, "mean_difference": -0.0755, "mean_absolute_difference_as_percent_of_the_mean_size": 36.6, "mean_absolute_difference_in_changes_between_members_as_percent_of_their_mean_size": 36.6}}}, {"quantity": "the film's energy over the compound's usual crystal, against free H2O at 0 K, in meV per cation", "methods_and_checks": ["Single points, in VASP unless another code is named, on r²SCAN+rVV10 structures that the learned potential PET-MAD searched, at 0 K with static nuclei. One-shot HSE06 is HSE06's energy and levels on r²SCAN+rVV10's orbitals, without self-consistency. r²SCAN+rVV10's adsorption energies of water, with no vibrations, against 10 heats measured on oxides' powders: 39% off on average (our mark is 25%), and 10 are too large in size; the changes between them are 59% off (mark 50%), and 26 of 33 go the right way. This missed our marks. r²SCAN+rVV10's adsorption energies of water and ammonia, with no vibrations, against 6 from thermal desorption off single faces of TiO2 and MgO: 24% off on average (our mark is 25%), and 5 are too large in size; the changes between them are 40% off (mark 50%), and 6 of 6 go the right way. This met our marks. r²SCAN+rVV10's surface energies with water, against 7 measured on powders: 62% off on average (our mark is 25%), and 0 are too large in size; the changes between them are 92% off (mark 50%), and 13 of 17 go the right way. This missed our marks. A search with twice the effort, from another seed, found a lower form, by over 0.02 J/m², in 3 of 34 films with an ending or moved ions that keep their phase. The largest gain was 0.09 J/m², or 8% of their mean surface energy. The records give the forms so found, but a film with no such start may have missed as much."], "members": [{"member": "2 × (H2O taken up) on each face", "note": "The bare film that its change counts from is only metastable, 0.07 J/m² over one that has left the phase, in r²SCAN+rVV10.", "r²SCAN+rVV10": 240.4, "r²SCAN": 210.8, "PBEsol": 199.3, "LDA": 173.4, "one-shot HSE06": 217.2}, {"member": "3 × (H2O taken up) on each face", "note": "The bare film that its change counts from is only metastable, 0.07 J/m² over one that has left the phase, in r²SCAN+rVV10.", "r²SCAN+rVV10": 95.4, "r²SCAN": 88.0, "PBEsol": 71.4, "LDA": -11.2, "one-shot HSE06": 125.2}], "agreement": {"margin": 3.0, "all methods": {"on_each_member's_sign": {"agree": 1, "disagree": 1}, "on_each_pair's_order": {"agree": 1, "disagree": 0}}, "r²SCAN against r²SCAN+rVV10": {"on_each_member's_sign": {"agree": 2, "disagree": 0}, "on_each_pair's_order": {"agree": 1, "disagree": 0}, "mean_difference": -18.5, "mean_absolute_difference_as_percent_of_the_mean_size": 11.0, "mean_absolute_difference_in_changes_between_members_as_percent_of_their_mean_size": 15.3}, "PBEsol against r²SCAN+rVV10": {"on_each_member's_sign": {"agree": 2, "disagree": 0}, "on_each_pair's_order": {"agree": 1, "disagree": 0}, "mean_difference": -32.5, "mean_absolute_difference_as_percent_of_the_mean_size": 19.4, "mean_absolute_difference_in_changes_between_members_as_percent_of_their_mean_size": 11.8}, "LDA against r²SCAN+rVV10": {"on_each_member's_sign": {"agree": 1, "disagree": 1}, "on_each_pair's_order": {"agree": 1, "disagree": 0}, "mean_difference": -86.8, "mean_absolute_difference_as_percent_of_the_mean_size": 51.7, "mean_absolute_difference_in_changes_between_members_as_percent_of_their_mean_size": 27.3}, "one-shot HSE06 against r²SCAN+rVV10": {"on_each_member's_sign": {"agree": 2, "disagree": 0}, "on_each_pair's_order": {"agree": 1, "disagree": 0}, "mean_difference": 3.3, "mean_absolute_difference_as_percent_of_the_mean_size": 15.8, "mean_absolute_difference_in_changes_between_members_as_percent_of_their_mean_size": 36.6}}}, {"quantity": "the energy of the change from the bare film, against free H2O at 0 K, in eV for each (H2O taken up)", "methods_and_checks": ["Single points, in VASP unless another code is named, on r²SCAN+rVV10 structures that the learned potential PET-MAD searched, at 0 K with static nuclei. One-shot HSE06 is HSE06's energy and levels on r²SCAN+rVV10's orbitals, without self-consistency. r²SCAN+rVV10's adsorption energies of water, with no vibrations, against 10 heats measured on oxides' powders: 39% off on average (our mark is 25%), and 10 are too large in size; the changes between them are 59% off (mark 50%), and 26 of 33 go the right way. This missed our marks. r²SCAN+rVV10's adsorption energies of water and ammonia, with no vibrations, against 6 from thermal desorption off single faces of TiO2 and MgO: 24% off on average (our mark is 25%), and 5 are too large in size; the changes between them are 40% off (mark 50%), and 6 of 6 go the right way. This met our marks. r²SCAN+rVV10's surface energies with water, against 7 measured on powders: 62% off on average (our mark is 25%), and 0 are too large in size; the changes between them are 92% off (mark 50%), and 13 of 17 go the right way. This missed our marks. A search with twice the effort, from another seed, found a lower form, by over 0.02 J/m², in 3 of 34 films with an ending or moved ions that keep their phase. The largest gain was 0.09 J/m², or 8% of their mean surface energy. The records give the forms so found, but a film with no such start may have missed as much."], "members": [{"member": "2 × (H2O taken up) on each face", "note": "The bare film that its change counts from is only metastable, 0.07 J/m² over one that has left the phase, in r²SCAN+rVV10.", "r²SCAN+rVV10": -2.145, "r²SCAN": -2.021, "PBEsol": -1.888, "LDA": -2.212, "one-shot HSE06": -1.877}, {"member": "3 × (H2O taken up) on each face", "note": "The bare film that its change counts from is only metastable, 0.07 J/m² over one that has left the phase, in r²SCAN+rVV10.", "r²SCAN+rVV10": -1.817, "r²SCAN": -1.675, "PBEsol": -1.6, "LDA": -1.967, "one-shot HSE06": -1.497}], "agreement": {"margin": 0.03, "all methods": {"on_each_member's_sign": {"agree": 2, "disagree": 0}, "on_each_pair's_order": {"agree": 1, "disagree": 0}}, "r²SCAN against r²SCAN+rVV10": {"on_each_member's_sign": {"agree": 2, "disagree": 0}, "on_each_pair's_order": {"agree": 1, "disagree": 0}, "mean_difference": 0.133, "mean_absolute_difference_as_percent_of_the_mean_size": 6.7, "mean_absolute_difference_in_changes_between_members_as_percent_of_their_mean_size": 5.5}, "PBEsol against r²SCAN+rVV10": {"on_each_member's_sign": {"agree": 2, "disagree": 0}, "on_each_pair's_order": {"agree": 1, "disagree": 0}, "mean_difference": 0.237, "mean_absolute_difference_as_percent_of_the_mean_size": 12.0, "mean_absolute_difference_in_changes_between_members_as_percent_of_their_mean_size": 12.2}, "LDA against r²SCAN+rVV10": {"on_each_member's_sign": {"agree": 2, "disagree": 0}, "on_each_pair's_order": {"agree": 1, "disagree": 0}, "mean_difference": -0.109, "mean_absolute_difference_as_percent_of_the_mean_size": 5.5, "mean_absolute_difference_in_changes_between_members_as_percent_of_their_mean_size": 25.3}, "one-shot HSE06 against r²SCAN+rVV10": {"on_each_member's_sign": {"agree": 2, "disagree": 0}, "on_each_pair's_order": {"agree": 1, "disagree": 0}, "mean_difference": 0.294, "mean_absolute_difference_as_percent_of_the_mean_size": 14.8, "mean_absolute_difference_in_changes_between_members_as_percent_of_their_mean_size": 15.9}}}]}